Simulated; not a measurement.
{"formula": "LiAc3Mn2O9", "space_group": "P-3m1", "property": "refractive index and optical absorption", "method": {"name": "r²SCAN+U by independent particles, moved to HSE06's gap, without excitons, local fields, phonons or spin–orbit coupling", "program": "dft", "known_error": "We have no test on magnets, and in our tests on 54 other crystals with direct gaps over 1.2 eV, it missed the refractive index measured below the gap by 3% on average."}, "notes": ["In a magnet one shift for all transitions is crude, and those within an ion's own shell, which colour many such crystals, are missing.", "Spin–orbit coupling, which is left out, narrows the band gap by an estimated 0.11 eV, and may move the onsets by as much.", "The onsets share the error of HSE06's gap. In our tests on 44 magnetic insulators of 3d metals, HSE06 missed the measured gap, mostly an edge of absorption, by 0.7 eV on average, and was usually too wide.", "The remaining notes are on the crystal's structure and ground state.", "In our tests on oxides, the gap in r²SCAN with a U missed measured ones by 0.5 eV on average, and was about as often too wide as too narrow.", "With spin–orbit coupling a gap in r²SCAN+U is usually too narrow, so it needn't be nearer the real one than the gap without.", "r²SCAN+U can choose the wrong magnetic order, or give one to a crystal that really has none."], "values": {"refractive_index_at_long_wavelengths": 2.26, "electronic_permittivity": 5.1, "refractive_index_at_589_nm": 2.34, "refractive_index_at_589_nm_by_polarisation": {"across c": 2.34, "along c": 2.33}, "birefringence_at_long_wavelengths": 0.009, "birefringence_at_589_nm": 0.011, "abbe_number": 21, "onset_of_direct_absorption_at_1_per_μm_eV": 4.18, "onset_above_band_gap_eV": 0.44, "onset_of_direct_absorption_at_10_per_μm_eV": 4.26, "direct_absorption_at_589_nm_per_μm": 0, "efficiency_of_an_ideal_solar_cell_0.5_μm_thick_by_direct_absorption_percent": 0.0}, "structure": {"cell": {"a": 5.519, "c": 6.782}, "sites": [["Li", "1a", 0, 0, 0], ["Mn", "2d", "1/3", "2/3", 0.3304], ["Ac", "1b", 0, 0, 0.5], ["Ac", "2d", "1/3", "2/3", 0.8411], ["O", "3f", 0.5, 0, 0.5], ["O", "6i", 0.1745, 0.8255, 0.1771]], "relaxed_in": "r²SCAN+U (U = 1.7 eV on Mn)", "starting_structure": "a calculated one from the Alexandria database"}, "ground_state": {"method": "r²SCAN+U", "program": "dft", "energy_above_hull_meV_per_atom": 0, "magnetic_order": "antiferromagnetic"}, "notes_on_the_results": {"notes": ["Every transition is moved up by 1.17 eV, which makes the least direct gap 4.09 eV, as in HSE06. The band gap in HSE06 is 3.74 eV, and without phonons nothing is absorbed between the two.", "The transition across r²SCAN+U's least direct gap, at K, is forbidden or nearly so: its Kane energy 2|p|²/m is under 0.01 eV. The first transition at that point whose mean Kane energy is 1 eV or more lies 2.19 eV higher.", "The polarisations' onsets lie close together: their spread, from where one reaches 1 per μm to where all do, is 0.05 eV.", "Up to 11 eV, the mean ε₂, smoothed by 0.1 eV, has 5 peaks, of which the lowest in energy and the most prominent are 6.2 at 4.5 eV, 5.3 at 6.5 eV, 3.1 at 7.5 eV and 6.3 at 10.1 eV."]}, "run_times": {"this_property": ["HSE06 single point with band energies (15 atoms, 36 k-points, bands at 3 k-points, spin-polarised): 47 s on 32 vCPUs (AMD EPYC).", "r²SCAN+U single point with independent-particle optics, 2 runs (15 atoms, 288 k-points, spin-polarised): 44 s (1 k-point for the optics, 69 empty bands) and 8.2 min (87 empty bands, k·p interpolation between the k-points) on 16 vCPUs (AMD EPYC).", "Together these used 2.8 vCPU-hours."]}}